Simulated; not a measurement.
{"formula": "AgGaSe2", "space_group": "I-42d", "property": "the gap and the moments in a hybrid functional", "method": {"name": "a hybrid functional, starting from the crystal as relaxed in r²SCAN", "program": "dft", "settings": {"hybrid": "r2SCANh"}, "run_in": "r²SCANh", "as_run": ["The DFT code calculated the crystal as relaxed in r²SCAN, with no atom moved, in r²SCANh, which has 10% exact exchange at every range, with the rest of exchange and correlation from r²SCAN."], "in_general": "Bands and any moments are made self-consistent in the hybrid from the ground state's magnetic order, with atoms held and without spin–orbit coupling. The less a crystal screens, the more exact exchange it needs. In our tests against 125 nonmagnetic solids' measured gaps, HSE06 was mostly nearer where PBE0 gave under 5 eV, which averaged 0.5 too wide. PBE0 was nearer above. Beyond 6.5 eV both fell short. The DFT code gives the levels and the moments, and our own scripts find the band edges among them."}, "notes": ["The DFT code calculated the crystal as relaxed in r²SCAN, with no atom moved, in r²SCANh, which has 10% exact exchange at every range, with the rest of exchange and correlation from r²SCAN."], "values": {"band_gap_by_r²SCANh_in_eV": 1.41}, "structure": {"cell": {"a": 6.016, "c": 10.995}, "sites": [["Ag", "4a", 0, 0, 0], ["Ga", "4b", 0, 0, 0.5], ["Se", "8d", 0.2823, 0.25, 0.125]], "relaxed_in": "r²SCAN", "starting_structure": "a measured one from the Crystallography Open Database"}, "notes_on_the_results": {"notes": ["Band gap (r²SCANh): 1.41 eV, direct, at Γ. r²SCAN's own gap is 0.84 eV, and direct."]}, "run_times": {"this_calculation": ["r²SCANh single point (8 atoms, 75 k-points): 65 s on 16 vCPUs (Intel Xeon).", "r²SCANh single point with band energies (8 atoms, 75 k-points, bands at 3 k-points): 35 s on 16 vCPUs (AMD EPYC).", "Together these used 27 vCPU-minutes."]}}